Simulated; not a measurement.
{"step": "IrCl(CO)3* + Al* → Ir(CO)3* + AlCl*", "covered_by": "Al*, 4 in the cell, or 3.9 a nm²", "face": "IrAl(110)", "about": "Part of a network of reactions for the thermal atomic layer deposition of IrAl on itself. The slab was cut from the crystal at rev-vdW-DF2's lattice (a = 3.006 Å), and is 6.5 Å thick, with its lowest 50% of atoms held and Al and Ir outermost. In rev-vdW-DF2 it had the lowest surface energy, by only 1 to 3%, of 8 endings of 5 low-index faces that aren't polar, each in its smallest cell, at chemical potentials midway between those of the film's equilibria with its two neighbouring solids. In rev-vdW-DF2's tests of this slab with Cl, CO and an adatom, a finer k-mesh than the energies' moved an energy of adsorption by up to 0.04 eV (2.2%), a wider cell (where the site was the same) by 0.02 eV (1.0%), and more held layers by 0.08 eV (4.1%), where the percentages are of those energies' mean size.", "method": "Plane-wave PAW DFT in our DFT code. rev-vdW-DF2 made the structures and vibrations, from starts that learned potentials proposed, and r²SCAN+rVV10, optB88-vdW and RPBE are single points on those structures. optB88-vdW is close kin to rev-vdW-DF2, so their agreement shows little. RPBE has no dispersion, so it binds large fragments too weakly, to the slab and to each other. A star marks what is adsorbed. Energies are electronic, with no zero-point energy unless they say so. PET-MAD ran with D3 dispersion. The slab is Al32Ir32, with its lowest 32 atoms held, in a cell of 1.02 nm² by 27.5 Å, with a dipole correction. Its k-mesh is 2×2 shifted for structures and 3×3 for energies, which are extrapolated from a Gaussian smearing of 0.2 eV. Each energy had a search for lower electronic states. rev-vdW-DF2's also tested for a magnet, and the other methods have spin only where it found one. In a bond or a structure the slab's atoms are marked (s) and the layer's (l), and z is from the slab's highest atom under the layer alone. Atoms count as bonded within 1.22 times the sum of their covalent radii plus 0.1 Å, and hollows of different stacking aren't told apart. Wavenumbers are with the slab held still, so by the reduced mass the stretch of a bond to one of its atoms is too low, by up to about half where that atom is much the lighter. The layer is held still too, so the stretch of a heavy atom's bond to one of its light atoms can be several times too low. The layer serves as the surface. Its atoms stay near their places in the lowest arrangement found in which all touch the slab, and none of the slab's moves by over about 1.8 Å. Each energy is taken against that layer alone. Whatever the equation names is added to the whole layer. Whether such a layer would form, or last at a process's temperature, isn't tested here. Each reactant and product is at its lowest found, in a cell of its own with the whole layer.", "the_layer_alone_in_rev-vdW-DF2": {"copies_by_their_bonds": {"Al to 2 Al and 2 Ir": 4}}, "search": "The learned potential PET-MAD began 36 scans and 80 guesses with the bonds half made, and refined the lowest. DFT tried 2 of its lowest paths, and a lower one may exist. Moves between sites are taken to be faster than the step.", "known_errors": ["Against 15 barriers of small molecules on Ru, Rh, Ir and NiAl, derived from measurements (three are those of functionals that match molecular beams, one of them RPBE), the mean absolute error was 0.41 eV (46% of the mean size) in rev-vdW-DF2, 0.50 (55%) in r²SCAN+rVV10, 0.35 (39%) in optB88-vdW and 0.16 (18%) in RPBE. On average rev-vdW-DF2 put the 7 from the gas 0.56 eV (77%) too low, the 5 splittings on the surface 0.29 eV (31%) too low and the 3 recombinations 0.28 eV (22%) too high. In rev-vdW-DF2, 29 differences between them of over 0.2 eV (0.87 on average) were 58% off, and 86% had the right sign. So rev-vdW-DF2 missed our pass mark (0.2 eV and 25%, with differences under 50% off and 85% right in sign). RPBE met it. Trends between faces are barely tested. No measured case had a halogen, a precursor or a large ligand, or was on Mo or a silicide.", "In all 26 whole reactions that were checked against tabulated enthalpies (of metal halides, carbonyls and RuO₄), all four methods put the way from the gaseous precursor to the film too far uphill, by a mean 1.6 to 1.9 eV a molecule (47% to 57% of the mean size). Their spread doesn't show this error, and how it's shared among the steps is unknown.", "That check is of clean faces. Among spectators only two values were checked, water's binding among O on Ru and CO's barrier to burning among O on Rh (with 0.44 of a layer, against the measured 0.5), and the mean absolute error was 0.18 eV (20% of the mean size) in rev-vdW-DF2, 0.33 (37%) in r²SCAN+rVV10, 0.18 (21%) in optB88-vdW and 0.27 (30%) in RPBE. These are too few for a pass.", "A lower arrangement may exist. A fragment that is no step's reactant has seldom had such a start.", "Of 161 random states and tops on covered faces, a search twice as long from another seed found one lower by over 0.1 eV for 29 (18%), by 1.12 eV at most, and only a higher one for 25. It found one for 1 of the 2 that had none.", "In 14 random cases with no spin in the narrower cells, VASP's r²SCAN+rVV10 gave the saddles' heights over their two ends within 0.008 eV of this program's on average (1.0% of their mean size), and 0.04 eV at worst."], "outcome": "On the lowest proposed path DFT couldn't converge this step's saddle, so the barrier is only an estimate, which may be too high or too low. The top is no stationary point: DFT relaxed it with its reacting coordinates held where PET-MAD's path was highest, and with springs on any other bond within the adsorbate that was about to part. Its distances from the slab were held too, as a first relaxation slid away from that point or was otherwise unsound. ", "in_rev-vdW-DF2": {"apart": {"IrCl(CO)3*": "Ir to 2 Al; Cl to 1 Al", "Al*": "Al to 4 Al and 2 Ir"}, "at_the_top": {"bonds_to_the_slab_Å": {"Ir1–Al(l)": [2.46], "Cl8–Al(l)": [2.16], "Al9–Ir(s)": [2.45, 2.47], "Al9–Al(l)": [2.71], "Al9–Al(s)": [2.95, 2.96]}, "own_bonds_Å": {"Ir1–C2": 1.88, "C2–O3": 1.17, "Ir1–C4": 1.9, "C4–O5": 1.16, "Ir1–C6": 1.92, "C6–O7": 1.15}, "bader_charge_e": -0.44, "bader_charges_e": {"Ir1": -0.09, "C2": 0.85, "O3": -1.14, "C4": 0.9, "O5": -1.12, "C6": 0.96, "O7": -1.09, "Cl8": -0.79, "Al9": 1.08}, "work_function_eV": {"the_layer_alone": 4.16, "with_it": 4.83}, "wavenumbers_cm-1": "41i 16i 14 24 28 57 67 72 83 102 117 126 247 281 296 327 365 375 447 465 473 492 514 567 1902 1980 2055", "structure_Å": "Ir1 0.00 0.00 4.14; C2 -1.87 0.10 3.99; O3 -2.99 0.44 3.96; C4 1.33 1.35 4.01; O5 1.99 2.30 3.98; C6 0.03 -0.88 5.85; O7 -0.08 -1.51 6.80; Cl8 2.31 -1.76 3.83; Al9 1.23 -4.76 1.83; Al(l) -0.25 0.32 1.72; Al(l) 3.00 -1.96 1.78; Al(s) 3.15 -5.88 -0.13; Al(s) -0.44 -3.29 -0.13; Ir(s) 2.17 -3.43 -0.03; Ir(s) 0.50 -5.79 -0.27; Al(l) -0.36 -6.96 1.84"}}, "notes": ["The equation's Al* is a further atom on the whole layer, which is often bound more weakly than the layer's own, and its coverage isn't the layer's. Handing the same piece to the layer's own atoms is another step, the plain splitting.", "Some of the clean face's values are from a cell of another width.", "The clean face's top is no saddle.", "Where a top lies below the reactants or the products, the barrier is only the rise to the higher of those."], "doubts": ["Some of these results are doubtful; see the notes after them."], "notes_on_the_results": {"doubts": ["In rev-vdW-DF2 4 of 6 starts of IrCl(CO)3* didn't stay as they were. The lowest of those became Ir(CO)3* + Cl*, 1.63 eV below the given state, which may be short-lived.", "On PET-MAD 81 of 112 starts of IrCl(CO)3* broke up, so it may split as it lands. Its state is only the lowest that stayed whole.", "In rev-vdW-DF2 4 of 5 starts of IrCl(CO)3* on the clean face didn't stay as they were. The lowest of those became Ir(CO)3* + Cl*, 0.40 eV below the given state, which may be short-lived.", "On PET-MAD 47 of 112 starts of IrCl(CO)3* on the clean face broke up, so it may split as it lands. Its state is only the lowest that stayed whole."]}, "run_times": ["a search for a fragment's layers with the learned potential PET-MAD (84 atoms): 885 s on 16 vCPUs (AMD EPYC).", "anneals by molecular dynamics, and relaxations with a learned potential, and not DFT (68 atoms): 103 s on one shared H100.", "relaxations with a learned potential, and not DFT (68 atoms): 1 s on one shared H100.", "rev-vdW-DF2 relaxation of a slab in our DFT code, 5 runs (68 atoms): 38 to 60 s each on 16 vCPUs (AMD EPYC, Intel Xeon).", "rev-vdW-DF2 single point on a slab in our DFT code, with a search for lower electronic states, 4 runs (68 to 77 atoms): 19 to 649 s each on 16 vCPUs (AMD EPYC, Intel Xeon).", "a search for a fragment's poses with the learned potential PET-MAD (76 atoms): 1,668 s on 16 vCPUs (Intel Xeon).", "a search for a step's saddles with the learned potential PET-MAD (77 atoms): 1,777 s on 16 vCPUs (AMD EPYC).", "rev-vdW-DF2 search for a saddle and its ends in our DFT code, with the learned potential PET-MAD choosing the steps (77 atoms): 821 s on 16 vCPUs (AMD EPYC).", "r²SCAN+rVV10 single point on a slab in our DFT code, with a search for lower electronic states, 2 runs (68 to 77 atoms): 210 to 346 s each on 16 vCPUs (Intel Xeon).", "optB88-vdW single point on a slab in our DFT code, with a search for lower electronic states, 2 runs (68 to 77 atoms): 30 to 36 s each on 16 vCPUs (AMD EPYC).", "RPBE single point on a slab in our DFT code, with a search for lower electronic states, 2 runs (68 to 77 atoms): 36 to 40 s each on 16 vCPUs (AMD EPYC, Intel Xeon).", "rev-vdW-DF2 relaxation of a held top in our DFT code, with the learned potential PET-MAD choosing the steps (77 atoms): 62 s on 16 vCPUs (AMD EPYC).", "rev-vdW-DF2 force constants of an adsorbate by finite differences in our DFT code, 2 runs (77 atoms): 339 to 418 s each on 16 vCPUs (AMD EPYC, Intel Xeon)."]}